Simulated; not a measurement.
{"fragment": "Ti(cyclo[CCHCHCHCHCH])(C6H6)", "formula": "TiC12H11", "covered_by": "Si*, 28 in the cell, or 15.4 a nm²", "abbreviations": {"C6H6": "benzene, C6H6"}, "face": "C54-TiSi₂(111)", "about": "Part of a network of reactions for the thermal atomic layer deposition of TiSi2 on itself. The slab was cut from the crystal at rev-vdW-DF2's lattice (a = 4.805, b = 8.267, c = 8.541 Å), and is 6.9 Å thick, with its lowest 42% of atoms held and Si outermost. In rev-vdW-DF2 it had the lowest surface energy of 26 endings of 9 low-index faces that aren't polar, each in its smallest cell, at chemical potentials midway between those of the film's equilibria with its two neighbouring solids. In rev-vdW-DF2's tests of this slab with Cl, CO and an adatom, a finer k-mesh than the energies' moved an energy of adsorption by up to 0.01 eV (1.1%), a wider cell (where the site was the same) by 0.006 eV (0.5%), and more held layers by 0.04 eV (3.5%), where the percentages are of those energies' mean size. The film is taken to be this form of the crystal, though it may grow in another, or be amorphous.", "method": "Plane-wave PAW DFT in our DFT code. rev-vdW-DF2 made the structures and vibrations, from starts that learned potentials proposed, and r²SCAN+rVV10, optB88-vdW and RPBE are single points on those structures. optB88-vdW is close kin to rev-vdW-DF2, so their agreement shows little. RPBE has no dispersion, so it binds large fragments too weakly, to the slab and to each other. A star marks what is adsorbed. Energies are electronic, with no zero-point energy unless they say so. PET-MAD ran with D3 dispersion. The slab is Ti32Si64, with its lowest 40 atoms held, in a cell of 1.82 nm² by 27.5 Å, with a dipole correction. Its k-mesh is 2×2 shifted for structures and 2×2 shifted for energies, which are extrapolated from a Gaussian smearing of 0.2 eV. Each energy had a search for lower electronic states. rev-vdW-DF2's also tested for a magnet, and the other methods have spin only where it found one. In a bond or a structure the slab's atoms are marked (s) and the layer's (l), and z is from the slab's highest atom under the layer alone. Atoms count as bonded within 1.22 times the sum of their covalent radii plus 0.1 Å, and hollows of different stacking aren't told apart. Wavenumbers are with the slab held still, so by the reduced mass the stretch of a bond to one of its atoms is too low, by up to about half where that atom is much the lighter. The layer is held still too, so the stretch of a heavy atom's bond to one of its light atoms can be several times too low. The layer serves as the surface. Its atoms stay near their places in the lowest arrangement found in which all touch the slab, and none of the slab's moves by over about 1.8 Å. Each energy is taken against that layer alone. Whatever the equation names is added to the whole layer. Whether such a layer would form, or last at a process's temperature, isn't tested here.", "the_layer_alone_in_rev-vdW-DF2": {"copies_by_their_bonds": {"Si to 2 Si and 1 Ti": 12, "Si to 1 Si": 6, "Si to 4 Si and 2 Ti": 6, "Si to 3 Si and 1 Ti": 2, "Si to 1 Si and 1 Ti": 1, "Si to 3 Si and 2 Ti": 1}, "contacts_of_bonding_length_between_copies": {"Si–Si": 46}, "it_rebuilds_the_face": "It moves atoms of the slab by up to about 1.2 Å."}, "known_errors": ["Against 9 binding energies of H, O and small molecules on Ru, Rh and Ir, derived from measurements, the mean absolute error was 0.33 eV (29% of the mean size) in rev-vdW-DF2, 0.49 (43%) in r²SCAN+rVV10, 0.33 (29%) in optB88-vdW and 0.29 (25%) in RPBE. In rev-vdW-DF2, all of them were too strong. RPBE's error is mostly that of NH₃ and two alkanes, which it binds too weakly or not at all. In rev-vdW-DF2, 7 differences between them of over 0.2 eV (0.61 on average) were 25% off, and 100% had the right sign. So rev-vdW-DF2 missed our pass mark (0.2 eV and 25%, with differences under 50% off and 85% right in sign). Trends between faces are barely tested. No measured case had a halogen, a precursor or a large ligand, or was on Mo or a compound.", "In all 26 whole reactions that were checked against tabulated enthalpies (of metal halides, carbonyls and RuO₄), all four methods put the way from the gaseous precursor to the film too far uphill, by a mean 1.6 to 1.9 eV a molecule (47% to 57% of the mean size). Their spread doesn't show this error, and how it's shared among the steps is unknown.", "That check is of clean faces. Among spectators only two values were checked, water's binding among O on Ru and CO's barrier to burning among O on Rh (with 0.44 of a layer, against the measured 0.5), and the mean absolute error was 0.18 eV (20% of the mean size) in rev-vdW-DF2, 0.33 (37%) in r²SCAN+rVV10, 0.18 (21%) in optB88-vdW and 0.27 (30%) in RPBE. These are too few for a pass.", "A lower arrangement may exist. A fragment that is no step's reactant has seldom had such a start.", "Of 161 random states and tops on covered faces, a search twice as long from another seed found one lower by over 0.1 eV for 29 (18%), by 1.12 eV at most, and only a higher one for 25. It found one for 1 of the 2 that had none.", "In 14 random cases with no spin in the narrower cells, VASP's r²SCAN+rVV10 gave the saddles' heights over their two ends within 0.008 eV of this program's on average (1.0% of their mean size), and 0.04 eV at worst."], "search": "The learned potential PET-MAD relaxed 112 starts, and then 96 changes to the lowest. Another learned potential relaxed the lowest again, with more starts. DFT relaxed 4 of the proposed structures.", "reaction": "Ti(solid) + 12 CH4(g) → Ti(cyclo[CCHCHCHCHCH])(C6H6)* + 18.5 H2(g)", "its_energy_eV": {"covered": {"rev-vdW-DF2": 10.34, "r²SCAN+rVV10": 11.91, "optB88-vdW": 9.99, "RPBE": 13.92, "range": "3.93 eV, 34% of their mean size (1.92 eV without RPBE)", "signs": "agree"}, "clean": {"rev-vdW-DF2": 11.29, "r²SCAN+rVV10": 12.97, "optB88-vdW": 11.07, "RPBE": 14.62}}, "rise_from_the_clean_face_eV": {"rev-vdW-DF2": -0.95, "r²SCAN+rVV10": -1.06, "optB88-vdW": -1.07, "RPBE": -0.71, "range": "0.36 eV, 38% of their mean size (0.12 eV without RPBE)", "signs": "agree"}, "in_rev-vdW-DF2": {"bonded": "Ti to 2 Si; C to 1 Si", "bonded_on_the_clean_face": "Ti to 3 Si and 1 Ti; C to 1 Si", "bonds_to_the_slab_Å": {"Ti1–Si(l)": [2.71, 2.73], "C14–Si(l)": [1.9]}, "own_bonds_Å": {"Ti1–C2": 2.43, "Ti1–C4": 2.42, "C2–C4": 1.4, "Ti1–C6": 2.37, "C4–C6": 1.43, "Ti1–C8": 2.38, "C6–C8": 1.4, "Ti1–C10": 2.35, "C8–C10": 1.41, "Ti1–C12": 2.34, "C2–C12": 1.41, "C10–C12": 1.42, "Ti1–C14": 2.43, "Ti1–C15": 2.43, "C14–C15": 1.41, "Ti1–C17": 2.36, "C15–C17": 1.42, "Ti1–C19": 2.39, "C17–C19": 1.41, "Ti1–C21": 2.4, "C19–C21": 1.41, "Ti1–C23": 2.35, "C14–C23": 1.44, "C21–C23": 1.41}, "bader_charge_e": -0.01, "bader_charges_e": {"Ti1": 1.35, "C2": -0.1, "C4": -0.12, "C6": -0.12, "C8": -0.09, "C10": -0.11, "C12": -0.13, "C14": -0.7, "C15": -0.11, "C17": -0.13, "C19": -0.1, "C21": -0.09, "C23": -0.14}, "work_function_eV": {"the_layer_alone": 4.82, "with_it": 3.56}, "structure_Å": "Ti1 0.00 0.00 4.12; C2 -2.25 0.75 4.66; H3 -3.20 0.49 4.19; C4 -1.54 1.87 4.19; H5 -1.94 2.45 3.36; C6 -0.30 2.26 4.79; H7 0.22 3.14 4.43; C8 0.14 1.56 5.92; H9 1.05 1.87 6.43; C10 -0.55 0.41 6.37; H11 -0.18 -0.14 7.23; C12 -1.73 -0.04 5.70; H13 -2.27 -0.92 6.06; C14 1.75 -0.90 2.71; C15 0.91 -1.98 3.05; H16 0.50 -2.61 2.26; C17 0.58 -2.27 4.40; H18 -0.08 -3.10 4.64; C19 1.27 -1.56 5.41; H20 1.12 -1.83 6.45; C21 2.14 -0.50 5.09; H22 2.63 0.05 5.89; C23 2.32 -0.10 3.75; H24 2.98 0.74 3.50; Si(l) 0.32 1.42 1.81; Si(l) -1.68 -0.78 2.14; Si(l) 1.87 -0.34 0.89"}, "notes": ["Ti(cyclo[CCHCHCHCHCH])(C6H6)* is bound differently on the clean face (Ti to 3 Si and 1 Ti; C to 1 Si), so the two faces' values are of unlike states."], "doubts": ["Some of these results are doubtful; see the notes after them."], "notes_on_the_results": {"doubts": ["Ti(cyclo[CCHCHCHCHCH])(C6H6)* moves an atom of the slab or the layer by 1.25 Å, so it doesn't simply lie on the face as that was cut.", "The layer itself may not last. In rev-vdW-DF2 a structure of it in which a copy rose out of contact with the slab lay 0.18 eV lower, and was set aside."]}, "run_times": ["a search for a fragment's layers with the learned potential PET-MAD (136 atoms): 6,369 s on 16 vCPUs (AMD EPYC).", "anneals by molecular dynamics, and relaxations with a learned potential, and not DFT (124 atoms): 73 s on one shared H100.", "relaxations with a learned potential, and not DFT, 2 runs (124 to 148 atoms): 2 to 17 s each on one shared H100.", "rev-vdW-DF2 relaxation of a slab in our DFT code, 9 runs (124 to 148 atoms): 101 to 1,927 s each on 16 vCPUs (AMD EPYC, Intel Xeon).", "rev-vdW-DF2 single point on a slab in our DFT code, with a search for lower electronic states, 4 runs (124 to 148 atoms): 163 to 244 s each on 16 vCPUs (AMD EPYC, Intel Xeon).", "a search for a fragment's poses with the learned potential PET-MAD (148 atoms): 1,717 s on 16 vCPUs (AMD EPYC).", "r²SCAN+rVV10 single point on a slab in our DFT code, with a search for lower electronic states, 2 runs (124 to 148 atoms): 114 to 190 s each on 16 vCPUs (AMD EPYC).", "optB88-vdW single point on a slab in our DFT code, with a search for lower electronic states, 2 runs (124 to 148 atoms): 52 to 81 s each on 16 vCPUs (AMD EPYC, Intel Xeon).", "RPBE single point on a slab in our DFT code, with a search for lower electronic states, 2 runs (124 to 148 atoms): 46 to 56 s each on 16 vCPUs (AMD EPYC).", "rev-vdW-DF2 force constants of an adsorbate by finite differences in our DFT code, 4 runs (148 atoms): 839 to 2,826 s each on 16 vCPUs (AMD EPYC, Intel Xeon)."]}